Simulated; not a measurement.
{"material": "amorphous Ta₀.₆La₀.₄O₂.₁ on Si₃Ge", "family": "amorphous insulators on silicon, germanium and other cubic channels", "design": {"channel": "Si3Ge", "host": "Ta", "guest": "La", "share": 0.4, "nitrogen": 0}, "what": "one periodic stack of amorphous Ta₀.₆La₀.₄O₂.₁ and Si₃Ge(001), with two interfaces", "formula": "La14Ta20Ge24O87Si64", "method": "A stack is periodic, with two abrupt interfaces on Si₃Ge(001), and has no native oxide, interlayer, hydrogen or fixed charge. The insulator has just enough extra anions to take the electrons of the faces' cut bonds. The channel is an unstrained, ordered cell of eight atoms, and not a random alloy. The insulator was melted and quenched between the faces by the learned potential PET-MAD, with every mass set to 25 u, under restraints that keep the channel whole, its back bonds free of anions, the anions apart and the film unpolarised. Then r²SCAN relaxed it for up to about eight steps at one k-point, with the channel's inner planes held, and lined up the two sides by the potentials at their atoms. The insulator's edges are medians over 6 cells of the glass alone, which PET-MAD quenched and r²SCAN relaxed. They are from PBE0 with 1/ε∞ of exact exchange, in one snapshot of PET-MAD's zero-point and 300 K vibrations. The channel's edges are HSE06's at r²SCAN's lattice, with the valence edge raised as spin–orbit coupling raises r²SCAN's. The code is our DFT code, but for the channel's lattice and spin–orbit shift and the glass's ε∞, which are VASP's.", "check_against_measurements": {"summary": "This method failed its check, against internal photoemission from one group on 12 channels and photoemission from seven groups on silicon. Between channels, a change in the insulator's conduction edge over the channel's valence edge was 0.68 eV off (root mean square), where 0.5 was allowed and predicting no change gives 0.70. A change of insulator was 0.69 eV off for electrons, against 0.64, and 0.87 for holes, against 0.92. Without silica, both were about twice as far off as predicting no change. Against internal photoemission, the conduction edges of insulators other than silica lay 0.5 eV too low on silicon, on average, and 0.5 eV too high on germanium. Barriers for holes were 0.7 eV too high on average, and Al₂O₃'s and HfO₂'s on silicon 0.9 to 2.3 eV too high. Nine of the alloy channels weren't compared, SiGe among them. The channel's gap, which the barrier for electrons subtracts, is unchecked, as are the density, the permittivity and the bonds.", "properties": {}}, "caveats": ["The potential feels no long-range field, and it sets where the ions near the interface end up, and so the interface's dipole. Melting eight pairs again in r²SCAN moved their mean barriers by up to 0.7 eV, and the standard errors leave that out.", "A stack has a gap if r²SCAN gives it over 0.3 eV at its one k-point. The others are averaged in, and the mean is unsound if they are the majority.", "By our own rule, a cell is partly crystallised if its cations' strongest Bragg peak is over half a perfect crystal's. Glassy ones have 0.15 to 0.4 of it, and some lie between.", "The hybrid's gaps of these glasses can miss those of real films by about 2 eV either way. Silica's is 9.9 eV against a measured 8.9 (Afanas'ev and Stesmans, 2000)."], "against_photoemission": "This very pair wasn't compared. In the check's Ta₂O₅ on Si, the barrier for holes is 0.53 eV above one group's measured value. This design may miss by another amount.", "this_stack": {"electron_barrier_ev": 2.135, "hole_barrier_ev": 2.815, "r2scan_gap_at_one_k_point_ev": 1.154}, "mean_of_all_stacks": {"electron_barrier_ev": 1.637, "hole_barrier_ev": 3.313, "percent_with_a_gap": 100.0}, "partly_crystallised": false, "strongest_bragg_peak_of_the_cations": 0.225, "mean_atom_of_the_channel_faces": {"bonds_to_insulator_anions": 2.0, "bonds_to_insulator_cations": 0.0, "bonds_along_the_face": 0.0, "share_with_under_four_bonds": 0.0}, "largest_force_left_ev_angstrom": 0.437, "quench_ps": 13.8, "structure_from_learned_potential": {"lattice_angstrom": [[10.99, 0.0, 0.0], [0.0, 10.99, 0.0], [0.0, 0.0, 31.379]], "sites_fractional": [["Si", 0.0091, 0.0233, 0.4413], ["Si", 0.2179, 0.2295, 0.4434], ["Si", 0.0092, 0.5288, 0.4392], ["Si", 0.2247, 0.7247, 0.4404], ["Si", 0.5073, 0.0292, 0.4419], ["Si", 0.723, 0.2203, 0.4354], ["Si", 0.5192, 0.5248, 0.4402], ["Si", 0.7214, 0.7307, 0.4399], ["Ge", 0.1137, 0.3733, 0.3985], ["Si", 0.3687, 0.1338, 0.3977], ["Ge", 0.1198, 0.8761, 0.3989], ["Si", 0.373, 0.6269, 0.3968], ["Ge", 0.6175, 0.3738, 0.3965], ["Si", 0.8741, 0.1243, 0.394], ["Ge", 0.6101, 0.876, 0.3986], ["Si", 0.8695, 0.633, 0.3956], ["Si", 0.9966, 0.2499, 0.3506], ["Ge", 0.2503, 0.0, 0.3525], ["Si", 0.9981, 0.7524, 0.3515], ["Ge", 0.2491, 0.4964, 0.3525], ["Si", 0.4939, 0.2503, 0.3511], ["Ge", 0.7467, 0.9943, 0.3516], ["Si", 0.4952, 0.7495, 0.3514], ["Ge", 0.7504, 0.4992, 0.3514], ["Si", 0.1236, 0.1264, 0.3065], ["Si", 0.3764, 0.3736, 0.3065], ["Si", 0.1236, 0.6264, 0.3065], ["Si", 0.3764, 0.8736, 0.3065], ["Si", 0.6236, 0.1264, 0.3065], ["Si", 0.8764, 0.3736, 0.3065], ["Si", 0.6236, 0.6264, 0.3065], ["Si", 0.8764, 0.8736, 0.3065], ["Si", 0.9986, 0.0014, 0.2636], ["Si", 0.2514, 0.2486, 0.2636], ["Si", 0.9986, 0.5014, 0.2636], ["Si", 0.2514, 0.7486, 0.2636], ["Si", 0.4986, 0.0014, 0.2636], ["Si", 0.7514, 0.2486, 0.2636], ["Si", 0.4986, 0.5014, 0.2636], ["Si", 0.7514, 0.7486, 0.2636], ["Ge", 0.1236, 0.3736, 0.2199], ["Si", 0.3764, 0.1264, 0.2199], ["Ge", 0.1236, 0.8736, 0.2199], ["Si", 0.3764, 0.6264, 0.2199], ["Ge", 0.6236, 0.3736, 0.2199], ["Si", 0.8764, 0.1264, 0.2199], ["Ge", 0.6236, 0.8736, 0.2199], ["Si", 0.8764, 0.6264, 0.2199], ["Si", 0.9986, 0.2486, 0.1751], ["Ge", 0.2514, 0.0014, 0.1751], ["Si", 0.9986, 0.7486, 0.1751], ["Ge", 0.2514, 0.5014, 0.1751], ["Si", 0.4986, 0.2486, 0.1751], ["Ge", 0.7514, 0.0014, 0.1751], ["Si", 0.4986, 0.7486, 0.1751], ["Ge", 0.7514, 0.5014, 0.1751], ["Si", 0.1236, 0.1264, 0.1313], ["Si", 0.3764, 0.3736, 0.1313], ["Si", 0.1236, 0.6264, 0.1313], ["Si", 0.3764, 0.8736, 0.1313], ["Si", 0.6236, 0.1264, 0.1313], ["Si", 0.8764, 0.3736, 0.1313], ["Si", 0.6236, 0.6264, 0.1313], ["Si", 0.8764, 0.8736, 0.1313], ["Si", 0.9984, 0.003, 0.0876], ["Si", 0.2503, 0.253, 0.0888], ["Si", 0.9971, 0.5018, 0.0859], ["Si", 0.2551, 0.7471, 0.0901], ["Si", 0.4995, 0.9997, 0.0886], ["Si", 0.7556, 0.2489, 0.0881], ["Si", 0.4983, 0.5002, 0.0881], ["Si", 0.7559, 0.748, 0.0884], ["Ge", 0.1243, 0.3717, 0.0422], ["Si", 0.3854, 0.1379, 0.0473], ["Ge", 0.1338, 0.8751, 0.0481], ["Si", 0.3771, 0.6289, 0.0448], ["Ge", 0.6274, 0.374, 0.0458], ["Si", 0.8859, 0.1356, 0.0421], ["Ge", 0.6315, 0.8748, 0.0457], ["Si", 0.8796, 0.6354, 0.0409], ["Si", 0.0328, 0.2278, 0.9945], ["Ge", 0.2505, 0.0205, 0.0046], ["Si", 0.0287, 0.7483, 0.0014], ["Ge", 0.2349, 0.5205, 0.9982], ["Si", 0.5212, 0.2386, 0.0011], ["Ge", 0.7358, 0.0264, 0.0013], ["Si", 0.5259, 0.7304, 0.0047], ["Ge", 0.7323, 0.5168, 0.9995], ["O", 0.0772, 0.8317, 0.8728], ["O", 0.9491, 0.4867, 0.4853], ["Ta", 0.8445, 0.8305, 0.7339], ["O", 0.9792, 0.4141, 0.7305], ["O", 0.9922, 0.2573, 0.5367], ["O", 0.624, 0.1205, 0.4523], ["Ta", 0.8768, 0.3606, 0.5183], ["O", 0.4982, 0.9586, 0.8034], ["O", 0.2977, 0.1773, 0.6525], ["O", 0.2146, 0.4011, 0.6996], ["Ta", 0.1772, 0.4172, 0.7575], ["O", 0.0442, 0.1328, 0.6172], ["O", 0.7775, 0.9875, 0.9486], ["O", 0.0203, 0.8287, 0.9581], ["Ta", 0.5998, 0.4368, 0.7069], ["Ta", 0.8932, 0.0253, 0.8092], ["La", 0.5529, 0.8125, 0.696], ["La", 0.0603, 0.0544, 0.5435], ["O", 0.9413, 0.5643, 0.6486], ["O", 0.4004, 0.4352, 0.5833], ["O", 0.4652, 0.472, 0.4859], ["O", 0.6022, 0.6145, 0.9856], ["O", 0.7127, 0.975, 0.8377], ["O", 0.6722, 0.4233, 0.847], ["O", 0.7366, 0.5518, 0.7217], ["O", 0.5096, 0.5843, 0.812], ["La", 0.6081, 0.1185, 0.7748], ["O", 0.2733, 0.4866, 0.9455], ["Ta", 0.3662, 0.3898, 0.5253], ["O", 0.2402, 0.0012, 0.5909], ["O", 0.3112, 0.9638, 0.8678], ["O", 0.1227, 0.1098, 0.9847], ["O", 0.2753, 0.7585, 0.4879], ["O", 0.6184, 0.3663, 0.7649], ["Ta", 0.1075, 0.716, 0.9133], ["O", 0.4015, 0.9474, 0.6522], ["O", 0.2611, 0.2916, 0.4887], ["O", 0.6675, 0.1982, 0.8926], ["O", 0.9479, 0.982, 0.4855], ["O", 0.4643, 0.2533, 0.5391], ["O", 0.7737, 0.789, 0.4834], ["Ta", 0.459, 0.122, 0.6749], ["O", 0.3091, 0.9982, 0.9512], ["O", 0.2769, 0.7566, 0.9231], ["La", 0.4537, 0.0285, 0.5562], ["La", 0.1024, 0.0419, 0.9019], ["O", 0.3395, 0.4359, 0.7855], ["O", 0.1792, 0.2497, 0.7748], ["O", 0.9603, 0.7075, 0.7376], ["O", 0.4281, 0.4123, 0.8725], ["Ta", 0.7251, 0.0487, 0.8937], ["O", 0.4575, 0.2966, 0.9606], ["O", 0.5474, 0.4825, 0.6508], ["O", 0.9057, 0.9396, 0.5718], ["Ta", 0.5243, 0.403, 0.8207], ["O", 0.8579, 0.0005, 0.7466], ["O", 0.1145, 0.0679, 0.706], ["O", 0.1179, 0.6237, 0.4512], ["La", 0.959, 0.7601, 0.6206], ["O", 0.4281, 0.7766, 0.7578], ["O", 0.2407, 0.5262, 0.5313], ["O", 0.5203, 0.2761, 0.6946], ["O", 0.8997, 0.0604, 0.8739], ["Ta", 0.2951, 0.8231, 0.6266], ["O", 0.9409, 0.6258, 0.9168], ["La", 0.3245, 0.5094, 0.6514], ["Ta", 0.8711, 0.4816, 0.6922], ["O", 0.6422, 0.935, 0.5527], ["O", 0.7911, 0.7263, 0.5744], ["O", 0.1433, 0.8809, 0.651], ["O", 0.905, 0.3964, 0.8737], ["O", 0.0791, 0.7633, 0.5478], ["O", 0.1414, 0.5936, 0.8745], ["O", 0.0677, 0.4603, 0.8045], ["Ta", 0.2277, 0.6943, 0.5433], ["O", 0.4671, 0.7851, 0.8682], ["O", 0.0565, 0.0635, 0.8039], ["O", 0.7807, 0.2759, 0.4798], ["O", 0.214, 0.2054, 0.8874], ["O", 0.4809, 0.7961, 0.9613], ["O", 0.1187, 0.6373, 0.9833], ["Ta", 0.3712, 0.6172, 0.7728], ["O", 0.689, 0.7896, 0.7537], ["O", 0.2902, 0.7053, 0.8187], ["O", 0.7668, 0.4641, 0.9485], ["O", 0.5455, 0.9931, 0.9072], ["La", 0.0513, 0.6858, 0.8073], ["O", 0.7549, 0.3665, 0.6737], ["Ta", 0.1681, 0.0665, 0.6448], ["O", 0.4727, 0.5484, 0.7236], ["La", 0.6785, 0.7484, 0.8288], ["O", 0.6264, 0.6208, 0.4539], ["O", 0.6162, 0.1308, 0.9886], ["O", 0.383, 0.7161, 0.662], ["La", 0.5971, 0.3383, 0.5996], ["O", 0.7755, 0.3984, 0.5625], ["La", 0.8532, 0.3888, 0.8023], ["Ta", 0.4086, 0.8878, 0.9147], ["O", 0.666, 0.6352, 0.893], ["O", 0.5731, 0.0237, 0.7058], ["O", 0.3559, 0.8019, 0.5689], ["La", 0.4523, 0.5853, 0.9104], ["O", 0.12, 0.1208, 0.4584], ["O", 0.8432, 0.6041, 0.8336], ["O", 0.3533, 0.1054, 0.7329], ["O", 0.8078, 0.1772, 0.7989], ["La", 0.1142, 0.3884, 0.8919], ["Ta", 0.8135, 0.5358, 0.8936], ["Ta", 0.7845, 0.8576, 0.54], ["O", 0.8051, 0.8226, 0.676], ["La", 0.4286, 0.1998, 0.8949], ["O", 0.8909, 0.8461, 0.8049], ["Ta", 0.1976, 0.0879, 0.7565], ["Ta", 0.3641, 0.8701, 0.8167], ["O", 0.2082, 0.6677, 0.6095], ["O", 0.0078, 0.2835, 0.9489], ["O", 0.2369, 0.9336, 0.7831], ["O", 0.4422, 0.9944, 0.4857], ["O", 0.2093, 0.5988, 0.7496], ["O", 0.5349, 0.1416, 0.621], ["O", 0.4912, 0.2311, 0.8222]]}, "structure_after_r2scan": {"lattice_angstrom": [[10.99, 0.0, 0.0], [0.0, 10.99, 0.0], [0.0, 0.0, 31.379]], "sites_fractional": [["Si", 0.0015, 0.0196, 0.4393], ["Si", 0.2144, 0.2229, 0.4408], ["Si", 0.0057, 0.5305, 0.435], ["Si", 0.2255, 0.722, 0.4379], ["Si", 0.5077, 0.026, 0.4378], ["Si", 0.722, 0.2194, 0.4331], ["Si", 0.5212, 0.5244, 0.4373], ["Si", 0.7231, 0.7289, 0.4363], ["Ge", 0.1111, 0.3708, 0.398], ["Si", 0.3674, 0.1318, 0.3958], ["Ge", 0.1173, 0.874, 0.3986], ["Si", 0.3738, 0.6259, 0.3953], ["Ge", 0.6184, 0.3733, 0.3948], ["Si", 0.8715, 0.1234, 0.3925], ["Ge", 0.6103, 0.8734, 0.3964], ["Si", 0.8677, 0.633, 0.392], ["Si", 0.9955, 0.2481, 0.3497], ["Ge", 0.248, 0.9985, 0.3516], ["Si", 0.9984, 0.7522, 0.3499], ["Ge", 0.248, 0.4949, 0.3518], ["Si", 0.4932, 0.2495, 0.3501], ["Ge", 0.7456, 0.9933, 0.3503], ["Si", 0.4949, 0.7481, 0.3498], ["Ge", 0.7495, 0.4979, 0.3495], ["Si", 0.1236, 0.1264, 0.3065], ["Si", 0.3764, 0.3736, 0.3065], ["Si", 0.1236, 0.6264, 0.3065], ["Si", 0.3764, 0.8736, 0.3065], ["Si", 0.6236, 0.1264, 0.3065], ["Si", 0.8764, 0.3736, 0.3065], ["Si", 0.6236, 0.6264, 0.3065], ["Si", 0.8764, 0.8736, 0.3065], ["Si", 0.9986, 0.0014, 0.2636], ["Si", 0.2514, 0.2486, 0.2636], ["Si", 0.9986, 0.5014, 0.2636], ["Si", 0.2514, 0.7486, 0.2636], ["Si", 0.4986, 0.0014, 0.2636], ["Si", 0.7514, 0.2486, 0.2636], ["Si", 0.4986, 0.5014, 0.2636], ["Si", 0.7514, 0.7486, 0.2636], ["Ge", 0.1236, 0.3736, 0.2199], ["Si", 0.3764, 0.1264, 0.2199], ["Ge", 0.1236, 0.8736, 0.2199], ["Si", 0.3764, 0.6264, 0.2199], ["Ge", 0.6236, 0.3736, 0.2199], ["Si", 0.8764, 0.1264, 0.2199], ["Ge", 0.6236, 0.8736, 0.2199], ["Si", 0.8764, 0.6264, 0.2199], ["Si", 0.9986, 0.2486, 0.1751], ["Ge", 0.2514, 0.0014, 0.1751], ["Si", 0.9986, 0.7486, 0.1751], ["Ge", 0.2514, 0.5014, 0.1751], ["Si", 0.4986, 0.2486, 0.1751], ["Ge", 0.7514, 0.0014, 0.1751], ["Si", 0.4986, 0.7486, 0.1751], ["Ge", 0.7514, 0.5014, 0.1751], ["Si", 0.1236, 0.1264, 0.1313], ["Si", 0.3764, 0.3736, 0.1313], ["Si", 0.1236, 0.6264, 0.1313], ["Si", 0.3764, 0.8736, 0.1313], ["Si", 0.6236, 0.1264, 0.1313], ["Si", 0.8764, 0.3736, 0.1313], ["Si", 0.6236, 0.6264, 0.1313], ["Si", 0.8764, 0.8736, 0.1313], ["Si", 0.0005, 0.002, 0.0875], ["Si", 0.2513, 0.2525, 0.0882], ["Si", 0.9976, 0.5009, 0.0862], ["Si", 0.2547, 0.7472, 0.0906], ["Si", 0.4996, 0.0013, 0.0878], ["Si", 0.7566, 0.2468, 0.0883], ["Si", 0.4996, 0.4978, 0.0886], ["Si", 0.7533, 0.7503, 0.0881], ["Ge", 0.1229, 0.3705, 0.0416], ["Si", 0.3892, 0.1421, 0.0454], ["Ge", 0.138, 0.8763, 0.0474], ["Si", 0.3754, 0.6258, 0.0461], ["Ge", 0.6285, 0.3709, 0.046], ["Si", 0.8862, 0.1333, 0.0416], ["Ge", 0.6289, 0.876, 0.0437], ["Si", 0.8806, 0.6361, 0.042], ["Si", 0.0341, 0.2231, 0.9942], ["Ge", 0.2581, 0.02, 0.0042], ["Si", 0.0282, 0.7484, 0.0026], ["Ge", 0.2316, 0.522, 0.9993], ["Si", 0.5268, 0.2414, 0.9977], ["Ge", 0.7371, 0.027, 0.0002], ["Si", 0.5239, 0.7236, 0.006], ["Ge", 0.7382, 0.512, 0.0017], ["O", 0.0612, 0.8259, 0.8723], ["O", 0.9373, 0.4973, 0.4801], ["Ta", 0.8401, 0.8277, 0.7372], ["O", 0.9782, 0.4223, 0.7337], ["O", 0.9786, 0.2868, 0.539], ["O", 0.6227, 0.1186, 0.4479], ["Ta", 0.8622, 0.3776, 0.5148], ["O", 0.507, 0.9384, 0.8044], ["O", 0.3157, 0.1801, 0.6515], ["O", 0.2017, 0.4036, 0.6968], ["Ta", 0.1608, 0.4098, 0.7549], ["O", 0.0646, 0.1473, 0.616], ["O", 0.7893, 0.988, 0.9483], ["O", 0.0139, 0.8286, 0.9594], ["Ta", 0.607, 0.4263, 0.7054], ["Ta", 0.8946, 0.0282, 0.8078], ["La", 0.5525, 0.7657, 0.699], ["La", 0.0676, 0.0949, 0.5409], ["O", 0.9402, 0.5731, 0.6506], ["O", 0.3992, 0.423, 0.5776], ["O", 0.4671, 0.4635, 0.4816], ["O", 0.6043, 0.6069, 0.9896], ["O", 0.734, 0.9402, 0.8398], ["O", 0.6555, 0.4154, 0.8483], ["O", 0.7, 0.5816, 0.7079], ["O", 0.4997, 0.5751, 0.8097], ["La", 0.6047, 0.1012, 0.7683], ["O", 0.2727, 0.4833, 0.9471], ["Ta", 0.3692, 0.3774, 0.5202], ["O", 0.2486, 0.0427, 0.5768], ["O", 0.3176, 0.9596, 0.8676], ["O", 0.1256, 0.1047, 0.9852], ["O", 0.2741, 0.7523, 0.4855], ["O", 0.6121, 0.3727, 0.7646], ["Ta", 0.0951, 0.7154, 0.9142], ["O", 0.3844, 0.9453, 0.6428], ["O", 0.2564, 0.274, 0.4881], ["O", 0.6618, 0.1756, 0.887], ["O", 0.9392, 0.9858, 0.4848], ["O", 0.4719, 0.2425, 0.5331], ["O", 0.7839, 0.7918, 0.4772], ["Ta", 0.4729, 0.1044, 0.6718], ["O", 0.3213, 0.9985, 0.9512], ["O", 0.2581, 0.7699, 0.9242], ["La", 0.4641, 0.0157, 0.5511], ["La", 0.1004, 0.035, 0.9058], ["O", 0.331, 0.4288, 0.784], ["O", 0.1895, 0.2422, 0.7652], ["O", 0.9173, 0.6593, 0.7399], ["O", 0.412, 0.3954, 0.871], ["Ta", 0.7243, 0.0289, 0.8931], ["O", 0.4738, 0.3045, 0.9554], ["O", 0.5344, 0.4411, 0.6497], ["O", 0.9381, 0.9488, 0.5666], ["Ta", 0.5109, 0.3913, 0.8194], ["O", 0.806, 0.9968, 0.751], ["O", 0.1386, 0.0417, 0.6977], ["O", 0.1188, 0.6198, 0.4462], ["La", 0.9561, 0.7648, 0.6123], ["O", 0.4199, 0.7681, 0.7567], ["O", 0.2414, 0.5111, 0.5237], ["O", 0.5503, 0.2416, 0.6966], ["O", 0.9071, 0.0583, 0.8703], ["Ta", 0.3003, 0.8037, 0.6216], ["O", 0.9292, 0.6264, 0.9209], ["La", 0.3205, 0.488, 0.648], ["Ta", 0.8755, 0.5247, 0.7005], ["O", 0.677, 0.9765, 0.5386], ["O", 0.7971, 0.7582, 0.5659], ["O", 0.1473, 0.8797, 0.6338], ["O", 0.8995, 0.3938, 0.8761], ["O", 0.0648, 0.7197, 0.5407], ["O", 0.1296, 0.5891, 0.8765], ["O", 0.0659, 0.4377, 0.8084], ["Ta", 0.2208, 0.675, 0.5388], ["O", 0.4539, 0.7691, 0.8674], ["O", 0.0456, 0.0766, 0.7904], ["O", 0.7796, 0.2741, 0.4775], ["O", 0.2132, 0.1933, 0.8872], ["O", 0.4747, 0.7726, 0.9603], ["O", 0.1149, 0.6363, 0.9832], ["Ta", 0.3633, 0.6041, 0.7706], ["O", 0.6897, 0.7793, 0.7565], ["O", 0.2804, 0.703, 0.8161], ["O", 0.7554, 0.4574, 0.9496], ["O", 0.5553, 0.9668, 0.9068], ["La", 0.0526, 0.671, 0.8091], ["O", 0.7682, 0.3796, 0.6891], ["Ta", 0.1928, 0.0664, 0.6359], ["O", 0.4604, 0.5437, 0.7207], ["La", 0.6541, 0.7338, 0.8314], ["O", 0.6263, 0.6214, 0.4518], ["O", 0.6195, 0.1318, 0.9848], ["O", 0.387, 0.6978, 0.6568], ["La", 0.5931, 0.3224, 0.5928], ["O", 0.7517, 0.4188, 0.5556], ["La", 0.8455, 0.379, 0.8053], ["Ta", 0.4054, 0.8681, 0.9147], ["O", 0.6581, 0.626, 0.8956], ["O", 0.5687, 0.9849, 0.6997], ["O", 0.3484, 0.8002, 0.5638], ["La", 0.4755, 0.5317, 0.9204], ["O", 0.1125, 0.1174, 0.4551], ["O", 0.835, 0.6018, 0.8361], ["O", 0.368, 0.0903, 0.7301], ["O", 0.7991, 0.1745, 0.8004], ["La", 0.1184, 0.3802, 0.8906], ["Ta", 0.8106, 0.5329, 0.8956], ["Ta", 0.8134, 0.8871, 0.5289], ["O", 0.8341, 0.8241, 0.6782], ["La", 0.4291, 0.1764, 0.8916], ["O", 0.9388, 0.8525, 0.7904], ["Ta", 0.2068, 0.0787, 0.7496], ["Ta", 0.3612, 0.862, 0.8162], ["O", 0.2129, 0.6495, 0.6033], ["O", 0.0104, 0.2716, 0.9472], ["O", 0.2371, 0.9381, 0.7843], ["O", 0.4435, 0.9849, 0.481], ["O", 0.1937, 0.5913, 0.7511], ["O", 0.5436, 0.1258, 0.6164], ["O", 0.4887, 0.2187, 0.8188]]}, "definitions": "The barrier for holes is the channel's valence edge less the insulator's, and that for electrons is the insulator's conduction edge less the channel's. By our own rule, the glass's valence edge passes over one filled level for every 20 anions, which in oxides usually puts it 0.2 to 0.7 eV under the highest, and with nitrogen can put it further. Its conduction edge passes over up to as many empty levels that are spread over fewer than ten atoms.", "run_times": ["r²SCAN and HSE06 on the channel's crystal in our DFT code (8 atoms): 120 s on 16 vCPUs (Intel Xeon).", "melt, quench and vibrations of the glass with PET-MAD, 6 runs (93 atoms): 1,301 to 1,402 s each on 4 vCPUs (AMD EPYC).", "r²SCAN relaxation of the glass in our DFT code, 6 runs (93 atoms): 274 to 782 s each on 16 vCPUs (AMD EPYC, Intel Xeon).", "levels of the glass in our DFT code, once with HSE06 and twice with dielectric-dependent PBE0, 6 runs (93 atoms): 253 to 1,895 s each on 16 vCPUs (AMD EPYC, Intel Xeon).", "melt and quench of the insulator on the channel with PET-MAD, 10 runs (209 atoms): 513 to 1,065 s each on 16 vCPUs (AMD EPYC, Intel Xeon).", "r²SCAN relaxation of the stack in our DFT code, 10 runs (209 atoms): 185 to 395 s each on 16 vCPUs (AMD EPYC, Intel Xeon)."]}